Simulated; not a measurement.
{"material": "amorphous P₀.₈Hf₀.₂O₁.₇₅N₀.₄₄ on 3C-SiC", "family": "amorphous insulators on silicon, germanium and other cubic channels", "design": {"channel": "3C-SiC", "host": "P", "guest": "Hf", "share": 0.2, "nitrogen": 0.2}, "what": "one periodic stack of amorphous P₀.₈Hf₀.₂O₁.₇₅N₀.₄₄ and 3C-SiC(001), with two interfaces", "formula": "Hf6C60N16O68P24Si70", "method": "A stack is periodic, with two abrupt interfaces on 3C-SiC(001), and has no native oxide, interlayer, hydrogen or fixed charge. Both of the channel's faces end in Si. The insulator has just enough extra anions to take the electrons of the faces' cut bonds. The insulator was melted and quenched between the faces by the learned potential PET-MAD, with every mass set to 25 u, under restraints that keep the channel whole, its back bonds free of anions, the anions apart and the film unpolarised. Then r²SCAN relaxed it for up to about eight steps at one k-point, with the channel's inner planes held, and lined up the two sides by the potentials at their atoms. The insulator's edges are medians over 4 cells of the glass alone, which PET-MAD quenched and r²SCAN relaxed. They are from PBE0 with 1/ε∞ of exact exchange, in one snapshot of PET-MAD's zero-point and 300 K vibrations. The channel's edges are HSE06's at r²SCAN's lattice, with the valence edge raised as spin–orbit coupling raises r²SCAN's. The code is our DFT code, but for the channel's lattice and spin–orbit shift and the glass's ε∞, which are VASP's.", "check_against_measurements": {"summary": "This method failed its check, against internal photoemission from one group on 12 channels and photoemission from seven groups on silicon. Between channels, a change in the insulator's conduction edge over the channel's valence edge was 0.68 eV off (root mean square), where 0.5 was allowed and predicting no change gives 0.70. A change of insulator was 0.69 eV off for electrons, against 0.64, and 0.87 for holes, against 0.92. Without silica, both were about twice as far off as predicting no change. Against internal photoemission, the conduction edges of insulators other than silica lay 0.5 eV too low on silicon, on average, and 0.5 eV too high on germanium. Barriers for holes were 0.7 eV too high on average, and Al₂O₃'s and HfO₂'s on silicon 0.9 to 2.3 eV too high. Nine of the alloy channels weren't compared, SiGe among them. The channel's gap, which the barrier for electrons subtracts, is unchecked, as are the density, the permittivity and the bonds.", "properties": {}}, "caveats": ["The potential feels no long-range field, and it sets where the ions near the interface end up, and so the interface's dipole. Melting eight pairs again in r²SCAN moved their mean barriers by up to 0.7 eV, and the standard errors leave that out.", "A stack has a gap if r²SCAN gives it over 0.3 eV at its one k-point. The others are averaged in, and the mean is unsound if they are the majority.", "By our own rule, a cell is partly crystallised if its cations' strongest Bragg peak is over half a perfect crystal's. Glassy ones have 0.15 to 0.4 of it, and some lie between.", "The hybrid's gaps of these glasses can miss those of real films by about 2 eV either way. Silica's is 9.9 eV against a measured 8.9 (Afanas'ev and Stesmans, 2000)."], "this_stack": {"electron_barrier_ev": null, "hole_barrier_ev": null, "r2scan_gap_at_one_k_point_ev": 0.072}, "mean_of_all_stacks": {"electron_barrier_ev": null, "hole_barrier_ev": null, "percent_with_a_gap": 10.0}, "partly_crystallised": false, "strongest_bragg_peak_of_the_cations": 0.213, "mean_atom_of_the_channel_faces": {"bonds_to_insulator_anions": 2.1, "bonds_to_insulator_cations": 0.0, "bonds_along_the_face": 0.1, "share_with_under_four_bonds": 0.0}, "largest_force_left_ev_angstrom": 0.379, "quench_ps": 13.8, "structure_from_learned_potential": {"lattice_angstrom": [[8.708, 4.354, 0.0], [-4.354, 8.708, 0.0], [0.0, 0.0, 34.647]], "sites_fractional": [["Si", 0.9983, 0.0036, 0.3771], ["Si", 0.2978, 0.0902, 0.3782], ["Si", 0.1717, 0.3848, 0.3784], ["Si", 0.5224, 0.5262, 0.3803], ["Si", 0.3982, 0.7755, 0.3838], ["Si", 0.6994, 0.9014, 0.3749], ["Si", 0.5989, 0.1992, 0.3769], ["Si", 0.8861, 0.2973, 0.3747], ["Si", 0.8148, 0.606, 0.3766], ["Si", 0.0967, 0.703, 0.3755], ["C", 0.2472, 0.2459, 0.3471], ["C", 0.3502, 0.9444, 0.3468], ["C", 0.4568, 0.6534, 0.3443], ["C", 0.5437, 0.3556, 0.3492], ["C", 0.649, 0.0521, 0.3441], ["C", 0.7519, 0.7522, 0.3447], ["C", 0.8496, 0.4518, 0.3443], ["C", 0.9459, 0.1492, 0.3446], ["C", 0.0456, 0.8533, 0.3447], ["C", 0.1518, 0.5459, 0.3469], ["Si", 0.0988, 0.1977, 0.3143], ["Si", 0.2016, 0.8997, 0.3153], ["Si", 0.3034, 0.5989, 0.3152], ["Si", 0.397, 0.3021, 0.3159], ["Si", 0.496, 0.9977, 0.3151], ["Si", 0.6017, 0.7024, 0.3136], ["Si", 0.697, 0.4019, 0.3149], ["Si", 0.7982, 0.0991, 0.3135], ["Si", 0.9001, 0.8019, 0.3137], ["Si", 0.0008, 0.4993, 0.3141], ["C", 0.15, 0.05, 0.2828], ["C", 0.45, 0.15, 0.2828], ["C", 0.35, 0.45, 0.2828], ["C", 0.65, 0.55, 0.2828], ["C", 0.55, 0.85, 0.2828], ["C", 0.85, 0.95, 0.2828], ["C", 0.75, 0.25, 0.2828], ["C", 0.05, 0.35, 0.2828], ["C", 0.95, 0.65, 0.2828], ["C", 0.25, 0.75, 0.2828], ["Si", 0.0, 0.0, 0.2513], ["Si", 0.3, 0.1, 0.2513], ["Si", 0.2, 0.4, 0.2513], ["Si", 0.5, 0.5, 0.2513], ["Si", 0.4, 0.8, 0.2513], ["Si", 0.7, 0.9, 0.2513], ["Si", 0.6, 0.2, 0.2513], ["Si", 0.9, 0.3, 0.2513], ["Si", 0.8, 0.6, 0.2513], ["Si", 0.1, 0.7, 0.2513], ["C", 0.25, 0.25, 0.2199], ["C", 0.35, 0.95, 0.2199], ["C", 0.45, 0.65, 0.2199], ["C", 0.55, 0.35, 0.2199], ["C", 0.65, 0.05, 0.2199], ["C", 0.75, 0.75, 0.2199], ["C", 0.85, 0.45, 0.2199], ["C", 0.95, 0.15, 0.2199], ["C", 0.05, 0.85, 0.2199], ["C", 0.15, 0.55, 0.2199], ["Si", 0.1, 0.2, 0.1885], ["Si", 0.2, 0.9, 0.1885], ["Si", 0.3, 0.6, 0.1885], ["Si", 0.4, 0.3, 0.1885], ["Si", 0.5, 1.0, 0.1885], ["Si", 0.6, 0.7, 0.1885], ["Si", 0.7, 0.4, 0.1885], ["Si", 0.8, 0.1, 0.1885], ["Si", 0.9, 0.8, 0.1885], ["Si", 1.0, 0.5, 0.1885], ["C", 0.15, 0.05, 0.1571], ["C", 0.45, 0.15, 0.1571], ["C", 0.35, 0.45, 0.1571], ["C", 0.65, 0.55, 0.1571], ["C", 0.55, 0.85, 0.1571], ["C", 0.85, 0.95, 0.1571], ["C", 0.75, 0.25, 0.1571], ["C", 0.05, 0.35, 0.1571], ["C", 0.95, 0.65, 0.1571], ["C", 0.25, 0.75, 0.1571], ["Si", 0.0, 0.0, 0.1257], ["Si", 0.3, 0.1, 0.1257], ["Si", 0.2, 0.4, 0.1257], ["Si", 0.5, 0.5, 0.1257], ["Si", 0.4, 0.8, 0.1257], ["Si", 0.7, 0.9, 0.1257], ["Si", 0.6, 0.2, 0.1257], ["Si", 0.9, 0.3, 0.1257], ["Si", 0.8, 0.6, 0.1257], ["Si", 0.1, 0.7, 0.1257], ["C", 0.25, 0.25, 0.0943], ["C", 0.35, 0.95, 0.0943], ["C", 0.45, 0.65, 0.0943], ["C", 0.55, 0.35, 0.0943], ["C", 0.65, 0.05, 0.0943], ["C", 0.75, 0.75, 0.0943], ["C", 0.85, 0.45, 0.0943], ["C", 0.95, 0.15, 0.0943], ["C", 0.05, 0.85, 0.0943], ["C", 0.15, 0.55, 0.0943], ["Si", 0.1005, 0.201, 0.0628], ["Si", 0.2, 0.9005, 0.0629], ["Si", 0.2996, 0.6001, 0.0625], ["Si", 0.3991, 0.3018, 0.0624], ["Si", 0.499, 0.0013, 0.063], ["Si", 0.6021, 0.6992, 0.0616], ["Si", 0.7009, 0.4031, 0.0616], ["Si", 0.7993, 0.0994, 0.0633], ["Si", 0.8988, 0.7987, 0.0623], ["Si", 0.9992, 0.5011, 0.0618], ["C", 0.1504, 0.051, 0.0318], ["C", 0.4489, 0.1512, 0.0315], ["C", 0.3479, 0.4517, 0.0302], ["C", 0.6552, 0.5528, 0.029], ["C", 0.5476, 0.853, 0.032], ["C", 0.8488, 0.9511, 0.0319], ["C", 0.7485, 0.247, 0.0325], ["C", 0.0511, 0.3492, 0.0309], ["C", 0.9499, 0.6512, 0.0304], ["C", 0.2503, 0.7509, 0.0314], ["Si", 0.9992, 0.0012, 0.0015], ["Si", 0.2999, 0.0996, 0.0007], ["Si", 0.199, 0.3979, 0.9984], ["Si", 0.5023, 0.5026, 0.0004], ["Si", 0.4007, 0.8011, 0.0007], ["Si", 0.6963, 0.9051, 0.0012], ["Si", 0.5992, 0.2024, 0.001], ["Si", 0.8985, 0.2928, 0.0015], ["Si", 0.8142, 0.6052, 0.9917], ["Si", 0.099, 0.7072, 0.0007], ["P", 0.6753, 0.7229, 0.7124], ["O", 0.8268, 0.8265, 0.4644], ["O", 0.7349, 0.1107, 0.8004], ["O", 0.1447, 0.052, 0.3979], ["O", 0.4893, 0.7739, 0.6392], ["P", 0.0811, 0.8836, 0.5364], ["P", 0.031, 0.6179, 0.7252], ["O", 0.5661, 0.3013, 0.7933], ["O", 0.6543, 0.2002, 0.7316], ["O", 0.9217, 0.0157, 0.7463], ["O", 0.1068, 0.0864, 0.6348], ["O", 0.4212, 0.4586, 0.7496], ["P", 0.6274, 0.7142, 0.6275], ["O", 0.0763, 0.2737, 0.8293], ["O", 0.8415, 0.4304, 0.9807], ["O", 0.522, 0.5486, 0.813], ["P", 0.6114, 0.0798, 0.5073], ["O", 0.9376, 0.3623, 0.5302], ["O", 0.186, 0.3201, 0.5313], ["O", 0.9502, 0.2173, 0.68], ["O", 0.7451, 0.3441, 0.5916], ["O", 0.6986, 0.2868, 0.6597], ["O", 0.5481, 0.3501, 0.9791], ["O", 0.566, 0.4335, 0.5477], ["N", 0.788, 0.5663, 0.5522], ["P", 0.8867, 0.5121, 0.5202], ["O", 0.7158, 0.7072, 0.6667], ["O", 0.1818, 0.5903, 0.4524], ["O", 0.6756, 0.5557, 0.3985], ["N", 0.5087, 0.6989, 0.7163], ["O", 0.9421, 0.0167, 0.8479], ["P", 0.1828, 0.3071, 0.7991], ["P", 0.3134, 0.5161, 0.4424], ["P", 0.43, 0.1552, 0.6117], ["O", 0.0877, 0.4952, 0.5808], ["P", 0.8899, 0.9094, 0.7161], ["O", 0.917, 0.0788, 0.4643], ["P", 0.2628, 0.0416, 0.644], ["O", 0.9095, 0.6332, 0.9492], ["N", 0.4613, 0.129, 0.4045], ["Hf", 0.8095, 0.3446, 0.7091], ["N", 0.3611, 0.1671, 0.6545], ["Hf", 0.3158, 0.7028, 0.6665], ["N", 0.3224, 0.3627, 0.8106], ["N", 0.6138, 0.5667, 0.6104], ["Hf", 0.9499, 0.1387, 0.7941], ["O", 0.7445, 0.251, 0.3976], ["O", 0.4927, 0.1812, 0.5066], ["Hf", 0.3879, 0.3587, 0.5296], ["Hf", 0.9881, 0.682, 0.4647], ["P", 0.7169, 0.2219, 0.6209], ["N", 0.8402, 0.9607, 0.4018], ["P", 0.9545, 0.0921, 0.6533], ["O", 0.1778, 0.8888, 0.8696], ["P", 0.4934, 0.5294, 0.7145], ["O", 0.7248, 0.8824, 0.7185], ["O", 0.2508, 0.2472, 0.9784], ["N", 0.5934, 0.1243, 0.6062], ["O", 0.0242, 0.3418, 0.398], ["N", 0.5539, 0.8643, 0.4028], ["P", 0.0661, 0.3309, 0.5607], ["O", 0.6478, 0.0543, 0.9793], ["P", 0.0601, 0.9227, 0.8379], ["O", 0.4494, 0.6526, 0.9789], ["P", 0.5038, 0.9897, 0.4331], ["O", 0.9265, 0.8914, 0.5501], ["P", 0.0395, 0.5569, 0.9339], ["O", 0.9493, 0.1464, 0.9795], ["O", 0.3945, 0.5118, 0.681], ["O", 0.2477, 0.6407, 0.6165], ["O", 0.8408, 0.527, 0.4776], ["O", 0.7424, 0.1347, 0.5265], ["O", 0.0348, 0.4287, 0.9124], ["O", 0.1165, 0.9776, 0.8005], ["N", 0.8402, 0.3089, 0.7681], ["O", 0.3502, 0.9505, 0.9792], ["O", 0.9504, 0.7681, 0.7293], ["O", 0.0855, 0.8331, 0.4945], ["N", 0.1444, 0.5552, 0.9727], ["O", 0.0787, 0.5732, 0.7634], ["O", 0.7037, 0.8192, 0.6026], ["O", 0.1424, 0.7564, 0.5635], ["O", 0.1564, 0.0092, 0.5451], ["O", 0.7369, 0.7623, 0.9795], ["O", 0.2722, 0.3875, 0.4158], ["P", 0.6951, 0.2287, 0.7733], ["O", 0.3844, 0.4476, 0.4763], ["N", 0.9293, 0.9493, 0.6738], ["P", 0.8201, 0.9759, 0.4503], ["O", 0.2535, 0.6318, 0.8515], ["O", 0.2546, 0.9104, 0.6673], ["N", 0.8488, 0.1159, 0.6164], ["O", 0.144, 0.6571, 0.696], ["O", 0.3787, 0.9464, 0.4534], ["Hf", 0.7569, 0.9788, 0.5697], ["P", 0.676, 0.4865, 0.5754], ["O", 0.9261, 0.5212, 0.7053], ["O", 0.0196, 0.7608, 0.8392], ["N", 0.9564, 0.656, 0.4022], ["P", 0.198, 0.6112, 0.5751], ["O", 0.0533, 0.8571, 0.9799], ["O", 0.3862, 0.2671, 0.5841], ["O", 0.0169, 0.6005, 0.5179], ["O", 0.095, 0.6882, 0.9084], ["N", 0.646, 0.0306, 0.4596], ["N", 0.4177, 0.5993, 0.4148], ["O", 0.3386, 0.0153, 0.6026], ["P", 0.1495, 0.7218, 0.867], ["O", 0.2324, 0.7683, 0.3962], ["P", 0.4619, 0.4294, 0.7946], ["O", 0.5906, 0.9481, 0.5317], ["O", 0.1333, 0.243, 0.7621], ["O", 0.3114, 0.558, 0.5496], ["O", 0.6363, 0.4694, 0.7108]]}, "structure_after_r2scan": {"lattice_angstrom": [[8.708, 4.354, 0.0], [-4.354, 8.708, 0.0], [0.0, 0.0, 34.647]], "sites_fractional": [["Si", 0.9986, 0.0015, 0.3773], ["Si", 0.2961, 0.0946, 0.3793], ["Si", 0.1714, 0.3842, 0.3779], ["Si", 0.5307, 0.5128, 0.3793], ["Si", 0.4119, 0.7362, 0.3919], ["Si", 0.6993, 0.8969, 0.3743], ["Si", 0.6013, 0.1952, 0.3771], ["Si", 0.8876, 0.296, 0.3747], ["Si", 0.8188, 0.6038, 0.376], ["Si", 0.1022, 0.702, 0.3755], ["C", 0.2471, 0.2465, 0.3469], ["C", 0.3427, 0.969, 0.3416], ["C", 0.4591, 0.6492, 0.3457], ["C", 0.5456, 0.3502, 0.3491], ["C", 0.6503, 0.0493, 0.3446], ["C", 0.7533, 0.7497, 0.3448], ["C", 0.8514, 0.4498, 0.3444], ["C", 0.9467, 0.1471, 0.3452], ["C", 0.0477, 0.8518, 0.3452], ["C", 0.1541, 0.545, 0.3471], ["Si", 0.0981, 0.1974, 0.3142], ["Si", 0.1971, 0.8984, 0.314], ["Si", 0.3043, 0.5981, 0.3154], ["Si", 0.3973, 0.3013, 0.3156], ["Si", 0.5017, 0.9992, 0.3139], ["Si", 0.6026, 0.7013, 0.3139], ["Si", 0.6993, 0.4011, 0.3144], ["Si", 0.7995, 0.0986, 0.3135], ["Si", 0.9007, 0.8013, 0.3136], ["Si", 0.0017, 0.499, 0.3139], ["C", 0.15, 0.05, 0.2828], ["C", 0.45, 0.15, 0.2828], ["C", 0.35, 0.45, 0.2828], ["C", 0.65, 0.55, 0.2828], ["C", 0.55, 0.85, 0.2828], ["C", 0.85, 0.95, 0.2828], ["C", 0.75, 0.25, 0.2828], ["C", 0.05, 0.35, 0.2828], ["C", 0.95, 0.65, 0.2828], ["C", 0.25, 0.75, 0.2828], ["Si", 0.0, 0.0, 0.2513], ["Si", 0.3, 0.1, 0.2513], ["Si", 0.2, 0.4, 0.2513], ["Si", 0.5, 0.5, 0.2513], ["Si", 0.4, 0.8, 0.2513], ["Si", 0.7, 0.9, 0.2513], ["Si", 0.6, 0.2, 0.2513], ["Si", 0.9, 0.3, 0.2513], ["Si", 0.8, 0.6, 0.2513], ["Si", 0.1, 0.7, 0.2513], ["C", 0.25, 0.25, 0.2199], ["C", 0.35, 0.95, 0.2199], ["C", 0.45, 0.65, 0.2199], ["C", 0.55, 0.35, 0.2199], ["C", 0.65, 0.05, 0.2199], ["C", 0.75, 0.75, 0.2199], ["C", 0.85, 0.45, 0.2199], ["C", 0.95, 0.15, 0.2199], ["C", 0.05, 0.85, 0.2199], ["C", 0.15, 0.55, 0.2199], ["Si", 0.1, 0.2, 0.1885], ["Si", 0.2, 0.9, 0.1885], ["Si", 0.3, 0.6, 0.1885], ["Si", 0.4, 0.3, 0.1885], ["Si", 0.5, 1.0, 0.1885], ["Si", 0.6, 0.7, 0.1885], ["Si", 0.7, 0.4, 0.1885], ["Si", 0.8, 0.1, 0.1885], ["Si", 0.9, 0.8, 0.1885], ["Si", 1.0, 0.5, 0.1885], ["C", 0.15, 0.05, 0.1571], ["C", 0.45, 0.15, 0.1571], ["C", 0.35, 0.45, 0.1571], ["C", 0.65, 0.55, 0.1571], ["C", 0.55, 0.85, 0.1571], ["C", 0.85, 0.95, 0.1571], ["C", 0.75, 0.25, 0.1571], ["C", 0.05, 0.35, 0.1571], ["C", 0.95, 0.65, 0.1571], ["C", 0.25, 0.75, 0.1571], ["Si", 0.0, 0.0, 0.1257], ["Si", 0.3, 0.1, 0.1257], ["Si", 0.2, 0.4, 0.1257], ["Si", 0.5, 0.5, 0.1257], ["Si", 0.4, 0.8, 0.1257], ["Si", 0.7, 0.9, 0.1257], ["Si", 0.6, 0.2, 0.1257], ["Si", 0.9, 0.3, 0.1257], ["Si", 0.8, 0.6, 0.1257], ["Si", 0.1, 0.7, 0.1257], ["C", 0.25, 0.25, 0.0943], ["C", 0.35, 0.95, 0.0943], ["C", 0.45, 0.65, 0.0943], ["C", 0.55, 0.35, 0.0943], ["C", 0.65, 0.05, 0.0943], ["C", 0.75, 0.75, 0.0943], ["C", 0.85, 0.45, 0.0943], ["C", 0.95, 0.15, 0.0943], ["C", 0.05, 0.85, 0.0943], ["C", 0.15, 0.55, 0.0943], ["Si", 0.1008, 0.2002, 0.0629], ["Si", 0.2, 0.9002, 0.0629], ["Si", 0.2998, 0.5998, 0.0624], ["Si", 0.3994, 0.301, 0.0624], ["Si", 0.4992, 0.001, 0.0629], ["Si", 0.6019, 0.6995, 0.0616], ["Si", 0.7011, 0.4023, 0.0616], ["Si", 0.7993, 0.0991, 0.0633], ["Si", 0.8988, 0.7988, 0.0623], ["Si", 0.9993, 0.5004, 0.0619], ["C", 0.1505, 0.0502, 0.032], ["C", 0.449, 0.1505, 0.0316], ["C", 0.3485, 0.451, 0.0306], ["C", 0.6546, 0.5524, 0.0295], ["C", 0.5479, 0.8524, 0.0321], ["C", 0.849, 0.9506, 0.0321], ["C", 0.7485, 0.2467, 0.0326], ["C", 0.0513, 0.3485, 0.0313], ["C", 0.95, 0.6508, 0.0307], ["C", 0.2505, 0.7503, 0.0316], ["Si", 0.9993, 0.0008, 0.0019], ["Si", 0.3, 0.0986, 0.0011], ["Si", 0.2, 0.3957, 0.9992], ["Si", 0.5022, 0.5018, 0.0004], ["Si", 0.4007, 0.8007, 0.001], ["Si", 0.6967, 0.905, 0.0015], ["Si", 0.5993, 0.2015, 0.0013], ["Si", 0.8989, 0.2919, 0.002], ["Si", 0.8153, 0.6053, 0.9919], ["Si", 0.0994, 0.707, 0.0011], ["P", 0.6727, 0.7327, 0.7077], ["O", 0.8267, 0.8063, 0.4642], ["O", 0.7557, 0.0646, 0.7997], ["O", 0.1457, 0.0492, 0.3987], ["O", 0.4924, 0.7258, 0.6419], ["P", 0.0733, 0.8415, 0.5391], ["P", 0.0433, 0.5735, 0.727], ["O", 0.5781, 0.2497, 0.7921], ["O", 0.6728, 0.1506, 0.7311], ["O", 0.9597, 0.9716, 0.7486], ["O", 0.1139, 0.0483, 0.6328], ["O", 0.444, 0.4299, 0.7524], ["P", 0.6275, 0.6757, 0.6251], ["O", 0.0894, 0.2533, 0.8297], ["O", 0.8422, 0.4311, 0.9816], ["O", 0.5572, 0.4957, 0.8162], ["P", 0.6124, 0.0536, 0.507], ["O", 0.9386, 0.3175, 0.5228], ["O", 0.1907, 0.2757, 0.5269], ["O", 0.9611, 0.1733, 0.6806], ["O", 0.7571, 0.303, 0.5918], ["O", 0.7067, 0.2501, 0.6601], ["O", 0.5487, 0.3498, 0.9798], ["O", 0.5703, 0.3989, 0.5498], ["N", 0.8014, 0.5216, 0.5514], ["P", 0.8925, 0.4715, 0.5166], ["O", 0.7253, 0.6914, 0.6681], ["O", 0.1901, 0.5833, 0.4518], ["O", 0.6798, 0.5529, 0.3984], ["N", 0.5581, 0.6651, 0.7303], ["O", 0.9627, 0.9825, 0.8468], ["P", 0.1996, 0.2794, 0.7999], ["P", 0.3161, 0.4986, 0.4436], ["P", 0.4357, 0.1211, 0.6108], ["O", 0.0809, 0.4385, 0.5774], ["P", 0.9247, 0.872, 0.7176], ["O", 0.9194, 0.0543, 0.4676], ["P", 0.2696, 0.0027, 0.641], ["O", 0.9111, 0.6309, 0.9488], ["N", 0.4621, 0.1234, 0.4052], ["Hf", 0.8226, 0.3017, 0.7093], ["N", 0.3662, 0.1267, 0.6538], ["Hf", 0.3019, 0.6607, 0.6614], ["N", 0.3409, 0.3285, 0.8119], ["N", 0.6366, 0.526, 0.6122], ["Hf", 0.9709, 0.1095, 0.7958], ["O", 0.7462, 0.2482, 0.3979], ["O", 0.4949, 0.1564, 0.5066], ["Hf", 0.3908, 0.3279, 0.5292], ["Hf", 0.9838, 0.6585, 0.464], ["P", 0.7247, 0.1834, 0.6216], ["N", 0.8404, 0.9537, 0.4025], ["P", 0.9654, 0.0513, 0.6527], ["O", 0.1985, 0.8829, 0.8751], ["P", 0.5199, 0.5015, 0.719], ["O", 0.747, 0.8582, 0.7229], ["O", 0.2509, 0.2458, 0.9791], ["N", 0.5992, 0.0895, 0.6065], ["O", 0.0253, 0.3413, 0.3984], ["N", 0.5469, 0.8586, 0.4018], ["P", 0.0628, 0.2756, 0.5535], ["O", 0.6479, 0.0535, 0.9799], ["P", 0.0952, 0.905, 0.8395], ["O", 0.449, 0.6517, 0.9796], ["P", 0.5013, 0.9829, 0.433], ["O", 0.9173, 0.8484, 0.551], ["P", 0.0404, 0.5508, 0.9352], ["O", 0.9496, 0.146, 0.9801], ["O", 0.4176, 0.5084, 0.6863], ["O", 0.2346, 0.5781, 0.6156], ["O", 0.8373, 0.5024, 0.4757], ["O", 0.7426, 0.1061, 0.5274], ["O", 0.0352, 0.4225, 0.9137], ["O", 0.1567, 0.9717, 0.8044], ["N", 0.8519, 0.2702, 0.7682], ["O", 0.3497, 0.9496, 0.9797], ["O", 0.9542, 0.7218, 0.7302], ["O", 0.0831, 0.7993, 0.4969], ["N", 0.1438, 0.5519, 0.9737], ["O", 0.0948, 0.5345, 0.765], ["O", 0.6951, 0.7872, 0.6018], ["O", 0.1268, 0.7072, 0.5657], ["O", 0.1489, 0.9631, 0.5511], ["O", 0.7384, 0.7612, 0.9801], ["O", 0.2742, 0.3783, 0.4155], ["P", 0.7117, 0.1815, 0.773], ["O", 0.3852, 0.428, 0.4772], ["N", 0.9529, 0.9067, 0.6747], ["P", 0.823, 0.9571, 0.4505], ["O", 0.3069, 0.6337, 0.864], ["O", 0.2597, 0.8677, 0.663], ["N", 0.8523, 0.072, 0.6182], ["O", 0.1517, 0.6184, 0.6973], ["O", 0.38, 0.9383, 0.4548], ["Hf", 0.7536, 0.948, 0.5686], ["P", 0.6897, 0.4445, 0.5749], ["O", 0.9407, 0.4772, 0.707], ["O", 0.0759, 0.7408, 0.8373], ["N", 0.9617, 0.6529, 0.4022], ["P", 0.1842, 0.5596, 0.5729], ["O", 0.0524, 0.8563, 0.9803], ["O", 0.3892, 0.2337, 0.5839], ["O", 0.0271, 0.5532, 0.5142], ["O", 0.1005, 0.6799, 0.909], ["N", 0.6471, 0.0125, 0.4598], ["N", 0.4278, 0.5798, 0.4171], ["O", 0.3491, 0.9785, 0.6005], ["P", 0.1854, 0.7131, 0.8725], ["O", 0.2465, 0.7682, 0.3945], ["P", 0.4858, 0.3848, 0.797], ["O", 0.5871, 0.9212, 0.5309], ["O", 0.1504, 0.2168, 0.7628], ["O", 0.3064, 0.5194, 0.5489], ["O", 0.6548, 0.4338, 0.7114]]}, "definitions": "The barrier for holes is the channel's valence edge less the insulator's, and that for electrons is the insulator's conduction edge less the channel's. By our own rule, the glass's valence edge passes over one filled level for every 20 anions, which in oxides usually puts it 0.2 to 0.7 eV under the highest, and with nitrogen can put it further. Its conduction edge passes over up to as many empty levels that are spread over fewer than ten atoms.", "notes_on_the_results": {"why_null": "Most of this design's stacks have no gap, so charge can cross their interfaces and pin the line-up. The mean barriers are left null, as are those of each stack with no gap."}, "run_times": ["r²SCAN and HSE06 on the channel's crystal in our DFT code (8 atoms): 9 s on 16 vCPUs (AMD EPYC).", "melt, quench and vibrations of the glass with PET-MAD, 6 runs (111 atoms): 1,717 to 2,786 s each on 4 vCPUs (AMD EPYC).", "r²SCAN relaxation of the glass in our DFT code, 4 runs (111 atoms): 376 to 580 s each on 16 vCPUs (AMD EPYC).", "levels of the glass in our DFT code, once with HSE06 and twice with dielectric-dependent PBE0, 4 runs (111 atoms): 298 to 375 s each on 16 vCPUs (AMD EPYC, Intel Xeon).", "r²SCAN relaxation of the glass in our DFT code, with no result, 2 runs: 558 to 807 s each on 16 vCPUs (AMD EPYC).", "melt and quench of the insulator on the channel with PET-MAD, 10 runs (244 atoms): 829 to 1,654 s each on 16 vCPUs (AMD EPYC, Intel Xeon).", "r²SCAN relaxation of the stack in our DFT code, 10 runs (244 atoms): 167 to 463 s each on 16 vCPUs (AMD EPYC, Intel Xeon)."]}